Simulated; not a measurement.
{"formula": "Sc2Zn2Al", "space_group": "Immm", "property": "orbital make-up of the electronic states", "method": {"name": "r²SCAN, with Löwdin's projections of the states", "program": "our DFT code", "known_error": "In our tests on 61 crystals, our DFT code and VASP agreed within 0.05 eV on a centre and 1 point on a share nine times in ten, but another choice of orbitals often changes a share by 10 to 60% of itself, and typically moves a centre by 0.1 eV, or by 0.3 for an early metal's d and 0.7 for a metal's p."}, "notes": ["Our DFT code projects the states on free atoms' orbitals, made orthogonal by Löwdin's method, and our own script averages over energy, so counts and shares are approximate.", "A shell's centre is the mean energy of the middle 80% of its filled states, over all its element's atoms, and its marks are the means around their 10% and 90% points. Its count includes its share of the bonds, so a formally empty shell has one too.", "In our tests against measurement (in arXiv:1505.05245 and arXiv:2007.11150), r²SCAN put the d states of Zn and Cd 1.6 to 3.2 eV too high.", "Energies are from the Fermi level, and states are counted down to −17 eV. A shell may have gaps between its marks, so its centre is a mean and needn't be a level. Weight in a distant band can pull a mark far out, and the centre too.", "Densities of states are of both spins, and are converged to about 5%, except beside narrow peaks and in dips. Those at the Fermi level are averaged over about 0.1 eV, so beside a steep edge they take in its tail.", "The rest of the states lies in shells that aren't named, such as most elements' outer s, or in no orbital, as between the atoms. Most metals' empty p shells aren't projected on, so their neighbours' counts and shares take in part of that weight.", "The d shell of Sc is wide enough to take in part of the neighbours' states, so its weight in the filled states and at the Fermi level can be too high."], "caution": "The crystal's structure or ground state is in some doubt; see the notes after the results.", "values": {"filled_shells": {"Sc 3d": {"electrons_per_atom": 1.9, "centre_eV": -1.4, "lower_mark_eV": -5.0, "upper_mark_eV": -0.1}, "Zn 3d": {"electrons_per_atom": 9.9, "centre_eV": -7.56, "lower_mark_eV": -8.0, "upper_mark_eV": -7.2}, "Al 3p": {"electrons_per_atom": 3.3, "centre_eV": -2.63, "lower_mark_eV": -6.5, "upper_mark_eV": -0.7}}, "states_at_the_fermi_level_per_eV_per_atom": 0.86, "mean_states_per_eV_per_atom_in_ranges_from_the_fermi_level": {"−1.5 to 0 eV": 0.61, "−0.3 to 0 eV": 0.77, "0 to 0.3 eV": 0.96, "0 to 1.5 eV": 0.69}, "shares_at_the_fermi_level_percent": {"Sc 3d": 71, "Al 3p": 7, "Zn 3d": 1, "the rest": 21}, "states_at_the_fermi_level_per_eV_per_atom_of_its_element": {"Sc 3d": 1.54, "Zn 3d": 0.017, "Al 3p": 0.28}}, "structure": {"cell": {"a": 4.103, "b": 5.345, "c": 8.444}, "sites": [["Sc", "4i", 0, 0, 0.2973], ["Zn", "4g", 0, 0.2728, 0], ["Al", "2b", 0, 0.5, 0.5]], "relaxed_in": "r²SCAN", "starting_structure": "a calculated one from the Alexandria database"}, "ground_state": {"method": "r²SCAN", "program": "our DFT code", "energy_above_hull_meV_per_atom": 82, "magnetic_order": "ferromagnetic", "kind_of_order_is_decided_in_this_method": false}, "notes_on_the_results": {"notes": ["Within 1.5 eV of the Fermi level the density of states, per eV and atom and averaged over about 0.1 eV, is highest (1.08) at +0.40 eV. It stays above half of that from −0.88 to +0.78 eV. Within 1.5 eV of the Fermi level it is lowest (0.33) at +1.40 eV.", "The remaining notes are on the crystal's structure and ground state.", "The magnetic order is undecided, since the lowest states are too close to rank with confidence. DFT often gives a metal weak moments that the real one lacks, so this one's may not be real."]}, "run_times": {"this_property": ["Our DFT code, r²SCAN single point with density of states (5 atoms, 10×10×10 k-mesh, 18×18×18 k-mesh for the density of states, spin-polarised): 51 s on 16 vCPUs (Intel Xeon)."]}}